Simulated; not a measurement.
{"formula": "BaLaPt2", "space_group": "R-3m", "property": "electric field gradients and quadrupole couplings", "method": {"name": "r²SCAN", "program": "dft", "known_error": "These runs use's own PAW data, which differ from the ground state's."}, "notes": ["The gradients are for atoms at rest. Vzz is the tensor's principal value of largest size. A coupling is the size of eQVzz/h, for the isotope's tabulated quadrupole moment Q (Stone, IAEA, INDC(NDS)-0833, 2021).", "Spin–orbit coupling is left out, which can move the gradients at and beside Pt. In our tests it moved some heavy elements' by next to nothing, and Bi's in Bi₂Se₃ by over half.", "We haven't compared a gradient at Pt with measurement, so the known error doesn't cover it."], "caution": "Some of these results are doubtful; see the notes after them.", "values": {"sites": {"Ba": {"Vzz_1e21_V_per_m2": -4.16, "asymmetry": 0.0, "isotope": "137Ba", "quadrupole_coupling_size_MHz": 23.8, "highest_NQR_line_MHz": 11.9}, "La": {"Vzz_1e21_V_per_m2": 3.02, "asymmetry": 0.0, "isotope": "139La", "quadrupole_coupling_size_MHz": 15.0, "highest_NQR_line_MHz": 3.22}, "Pt": {"Vzz_1e21_V_per_m2": 0.17, "asymmetry": 0.0, "Vzz_axis": "along c"}}}, "structure": {"cell": {"a": 4.343, "c": 21.751}, "sites": [["Ba", "3a", 0, 0, 0], ["La", "3b", 0, 0, 0.5], ["Pt", "6c", 0, 0, 0.2405]], "relaxed_in": "r²SCAN", "starting_structure": "a calculated one from the Alexandria database"}, "ground_state": {"method": "r²SCAN", "program": "dft", "energy_above_hull_meV_per_atom": 63, "magnetic_order": "none"}, "notes_on_the_results": {"notes": ["At Pt, a coarser mesh of k-points changes the gradient by 12%.", "By Löwdin's projections in the DFT code, Pt's d orbitals hold 9.16 electrons, and dxy + dx²−y² − (dxz + dyz)/2 − dz² is −0.01, with z along the axis of Vzz. These counts move charge from anions to cations, so they compare only between sites with like neighbours, and to about 0.03 electron. A positive imbalance makes Vzz more positive, but uneven p orbitals, which aren't counted, often outweigh it.", "The gradient at Pt is what is left of large parts that cancel.", "At Ba and La, a coarser mesh of k-points may change the gradient by up to a quarter, or by 0.04 × 10²¹ V/m² where it is small."]}, "run_times": {"this_property": ["r²SCAN single point with electric field gradients (4 atoms, 8,788 k-points): 82 s on 4 vCPUs (Intel Xeon).", "r²SCAN single point with electric field gradients on a coarser k-mesh as a check (4 atoms, 4,000 k-points): 87 s on 4 vCPUs (Intel Xeon).", "r²SCAN single point (4 atoms, 2,025 k-points): 27 s on 4 vCPUs (Intel Xeon).", "Together these used 13 vCPU-minutes."]}}